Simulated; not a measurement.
{"material": "amorphous Hf₅₇Si₂₆Al₁₇ oxide", "family": "amorphous high-κ oxides", "design": {"base": "Hf", "second": "Si", "second_percent": 26, "third": "Al", "third_percent": 17, "fourth": null, "fourth_percent": 0, "nitrogen": 0}, "nominal_atomic_percent": {"Al": 5.83, "Hf": 19.55, "O": 65.69, "Si": 8.92}, "method": "The learned potential PET-MAD-S 1.6 cooled 6 melts of about 102 atoms (starting temperature 4100 to 4500 K) at 90 to 99 K/ps, with its pressure corrected to DFT's, to 45% of their starting temperature, and then to 300 K in a few ps. r²SCAN+rVV10 then relaxed each glass's atoms and volume at 0 K. Springs kept the hot anions from pairing. So fast a quench leaves more disorder than a real glass has, and the composition may really crystallise or unmix. VASP then calculated the cells in r²SCAN+rVV10 at one k-point, without spin. A cell counts as relaxed if no force is over 0.15 eV/Å. A learned potential proposes how the ions follow a strain or a field, and directions in which it slides are pinned. That can leave one cell's modulus a fifth too high. The moduli are Voigt's averages, an upper bound. Neighbours are counted within 1.32 times the cation's usual distance to its three nearest anions, and their means are over the cations. The mean bond length averages each kind of bond's median. The formation energy is from the elements' crystals and molecules, whose runs had their own cutoff and k-meshes, with no correction. The electrons' responses are plain r²SCAN's. The spectrum is of independent electrons on a finer mesh, with the empty bands raised by HSE06's shift. Tauc's line is fitted where α is 30,000 to 200,000 per cm, and no gap is given where it ends well below the cells' lowest transitions. The index is at 633 nm, from ε∞ in a finite field, with that spectrum's dispersion.", "check_against_measurements": {"summary": "Against measurements on dense films and bulk glasses of oxides and oxynitrides, this method's mean error, and its root-mean-square error in a change, were: density 1% low and 5% (45 cases); Young's modulus 18% low and 21% (29 cases); index 1% high and 3% (34 cases); dielectric constant κ 3% low and 37% (76 cases); Tauc gap 13% low and 23% (31 cases, and 1 with no value). Over amorphous materials of all sorts, they were 1% high and 2% for 50 bond lengths, and 1% high and 13% for 53 coordination numbers. No formation energy or thermal conductivity was compared.", "properties": {"density": {"bar": "met", "least_change_taken_as_resolved": "12%"}, "Young's modulus": {"bar": "missed, with an error in a change of 21% (23% among films), against a bar of 11% and 64% for predicting no change", "least_change_taken_as_resolved": "26%"}, "refractive index": {"bar": "missed, with an error in a change of 4.1% among films, against a bar of 3.5% and 19% for predicting no change", "least_change_taken_as_resolved": "7%"}, "dielectric constant κ": {"bar": "missed, with an error in a change of 37% (45% among films), against a bar of 15% and 90% for predicting no change", "least_change_taken_as_resolved": "57%"}, "Tauc gap": {"bar": "missed, with an error in a change of 23%, against a bar of 9% and 39% for predicting no change", "least_change_taken_as_resolved": "26%"}, "mean bond length": {"bar": "missed, with an error in a change of 2.7% among films, against a bar of 2% and 22% for predicting no change", "least_change_taken_as_resolved": "4%"}, "mean coordination number": {"bar": "missed, with an error in a change of 13% (15% among films), against a bar of 10% and 69% for predicting no change", "least_change_taken_as_resolved": "17%"}}}, "density_g_per_cm3": {"mean": 6.585, "standard_error": 0.091, "cells": 6}, "youngs_modulus_gpa": {"mean": 118.516, "standard_error": 5.142, "cells": 6}, "refractive_index": {"mean": 1.875, "standard_error": 0.016, "cells": 4}, "static_dielectric_constant": {"mean": 12.106, "standard_error": 0.315, "cells": 4}, "tauc_gap_ev": {"mean": 5.706, "standard_error": 0.06, "cells": 4}, "mean_coordination": {"mean": 5.359, "standard_error": 0.037, "cells": 6}, "mean_bond_length_angstrom": {"mean": 1.968, "standard_error": 0.003, "cells": 6}, "formation_energy_ev_per_atom": {"mean": -3.412, "standard_error": 0.005, "cells": 6}, "reuss_lower_bound_on_youngs_modulus_gpa": 100.35, "neighbours": {"Al": {"O": {"number": 4.472, "median_distance_angstrom": 1.812}}, "Hf": {"O": {"number": 6.227, "median_distance_angstrom": 2.1}}, "O": {"Al": {"number": 0.402, "median_distance_angstrom": 1.812}, "Hf": {"number": 1.852, "median_distance_angstrom": 2.1}, "Si": {"number": 0.545, "median_distance_angstrom": 1.635}}, "Si": {"O": {"number": 4.037, "median_distance_angstrom": 1.635}}}, "spectrum": {"note": "Near and below the gap it includes the defect states that so fast a quench leaves.", "photon_energy_ev": [4.7, 5.2, 5.7, 6.2, 6.7, 7.2, 7.7, 8.2, 8.7], "epsilon_2": [0.0, 0.0, 0.025, 0.226, 0.814, 1.79, 2.744, 3.439, 3.573]}, "notes_on_the_results": {"remarks": ["HSE06's highest filled and lowest empty levels at Γ, which may be a defect's, lie 5.41, 5.46, 5.49, 5.64 eV apart in the cells. It puts the six levels on each side of the gap 1.15 eV further apart, on average, than r²SCAN does.", "Tauc's line is fitted to the cells' mean r²SCAN spectrum of independent electrons, raised by that much, where α is 30,000 to 200,000 cm⁻¹. α first reaches 10,000 cm⁻¹ at 5.95 eV and 100,000 cm⁻¹ at 6.65 eV.", "The cells' own indices are 1.911, 1.875, 1.835, 1.878, and those cells' mean density is 6.616 g/cm³."]}, "run_times": ["melt and quench on the learned potential PET-MAD-S 1.6 (with VASP's single points, to correct its pressure), 6 runs (99 to 102 atoms): 5,578 to 7,244 s each on 4 vCPUs (AMD EPYC).", "r²SCAN+rVV10 relaxation in VASP, 6 runs (99 to 102 atoms): 221 to 724 s each on 16 vCPUs (AMD EPYC, Intel Xeon).", "r²SCAN response to a field in VASP, 4 runs (99 to 102 atoms): 1,252 to 2,343 s each on 16 vCPUs (AMD EPYC).", "r²SCAN+rVV10 force constants in VASP, 4 runs (99 to 102 atoms): 598 to 960 s each on 16 vCPUs (AMD EPYC).", "r²SCAN+rVV10 elastic constants in VASP, 6 runs (99 to 102 atoms): 812 to 1,146 s each on 16 vCPUs (AMD EPYC, Intel Xeon).", "HSE06 levels in VASP, 4 runs (99 to 102 atoms): 157 to 244 s each on 16 vCPUs (AMD EPYC, Intel Xeon).", "r²SCAN optical spectrum in VASP, 4 runs (99 to 102 atoms): 446 to 783 s each on 16 vCPUs (AMD EPYC, Intel Xeon)."]}